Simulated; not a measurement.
{"formula": "C8H20Cl4N2Pb", "space_group": "P2_1/c", "property": "band gap", "method": {"name": "HSE06, without phonons or spin–orbit coupling, but for the values that name the coupling", "program": "dft", "known_error": "In our tests on ten halides of Tl or Pb, HSE06 without spin–orbit coupling missed the measured gap by 0.3 eV on average, either way."}, "notes": ["The change that spin–orbit coupling makes to the gap is from HSE06 made self-consistent with it.", "If this is a halide perovskite, its gap with the coupling is far too narrow: in our tests by 0.5 eV with germanium, and in static cubic cells by 1.1 to 2.1 with tin and 1.5 with lead.", "Coordinates of k are in the reciprocal axes of the conventional cell."], "structure": {"cell": {"a": 12.918, "b": 7.61, "c": 8.031, "beta": 107.19}, "sites": [["N", "4e", 0.1915, 0.0264, 0.5289], ["H", "4e", 0.1252, 0.5235, 0.059], ["H", "4e", 0.178, 0.0255, 0.3956], ["H", "4e", 0.2014, 0.157, 0.5683], ["H", "4e", 0.2682, 0.7165, 0.0946], ["H", "4e", 0.3298, 0.618, 0.4059], ["H", "4e", 0.3404, 0.1006, 0.8361], ["H", "4e", 0.3945, 0.1088, 0.5394], ["H", "4e", 0.4118, 0.6057, 0.9652], ["H", "4e", 0.481, 0.7075, 0.2789], ["H", "4e", 0.4739, 0.5117, 0.6758], ["Pb", "2a", 0, 0, 0], ["C", "4e", 0.2898, 0.5778, 0.1153], ["C", "4e", 0.3492, 0.5379, 0.307], ["C", "4e", 0.3933, 0.5314, 0.0687], ["C", "4e", 0.4562, 0.57, 0.2614], ["Cl", "4e", 0.0433, 0.6917, 0.2179], ["Cl", "4e", 0.2253, 0.0748, 0.1506]], "relaxed_in": "r²SCAN+rVV10", "starting_structure": "a measured one from the Crystallography Open Database"}, "values": {"band_gap_eV": 3.89, "gap_type": "direct", "valence_top_at": "zone-boundary point k = (0.5, 0, 0)", "conduction_bottom_at": "zone-boundary point k = (0.5, 0, 0)", "least_direct_gap_eV": 3.89, "band_gap_with_spin_orbit_eV": 3.05, "least_direct_gap_with_spin_orbit_eV": 3.05}, "ground_state": {"method": "r²SCAN+rVV10", "program": "dft", "energy_above_hull_meV_per_atom": 116, "band_gap_eV": 3.43, "band_gap_with_spin_orbit_eV": 2.59, "magnetic_order": "none"}, "notes_on_the_results": {"notes": ["The conduction bands are as low at Γ, to within 0.01 eV."]}, "run_times": {"this_property": ["HSE06 single point with band energies (70 atoms, 12 k-points, bands at 3 k-points): 35 s on 32 vCPUs (AMD EPYC).", "HSE06 single point with band energies (70 atoms, 9 k-points, bands at 1 k-point): 40 s on 16 vCPUs (AMD EPYC).", "HSE06+SOC single point with band energies (70 atoms, 9 k-points, bands at 1 k-point): 7.3 min on 8 vCPUs (AMD EPYC).", "Together these used 88 vCPU-minutes."]}}